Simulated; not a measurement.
{"formula": "LaAgAuSn", "space_group": "F-43m", "property": "Bader charges", "method": {"name": "r²SCAN, with Bader's analysis of the density", "program": "our DFT code", "known_error": "In our tests on over 100 crystals, our DFT code's and VASP's mean charges of an element differed by 0.01 e in the median, and by about 0.3 e at most, in perchlorates, where our DFT code's match a calculation with all the electrons."}, "notes": ["A Bader charge is not an oxidation state: in a salt it's usually smaller, and in an alloy it also counts how the atoms share the space.", "Our own script averages the atoms' charges, and gives any maximum of the density on a bond between two like atoms of a non-metal or metalloid to those atoms.", "Electrons between the atoms, as in an electride, count as an atom's unless the density has a maximum there.", "The values leave out spin–orbit coupling."], "structure": {"cell": {"a": 7.216}, "sites": [["La", "4a", 0, 0, 0], ["Ag", "4c", 0.25, 0.25, 0.25], ["Au", "4d", 0.75, 0.75, 0.75], ["Sn", "4b", 0.5, 0.5, 0.5]], "relaxed_in": "r²SCAN", "starting_structure": "a calculated one from the Alexandria database"}, "values": {"mean_charges_e": {"La": 1.55, "Ag": -0.47, "Au": -1.0, "Sn": -0.08}, "mean_basin_volumes_Å3": {"La": 20.9, "Ag": 22.1, "Au": 25.9, "Sn": 25.1}}, "ground_state": {"method": "r²SCAN", "program": "our DFT code", "energy_above_hull_meV_per_atom": 140, "magnetic_order": "none"}, "run_times": {"this_property": ["Our DFT code, r²SCAN single point with Bader charges (4 atoms, 13×13×13 k-mesh): 12 s on 4 vCPUs (AMD EPYC)."]}}